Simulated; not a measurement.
{"material": "amorphous Ga₇₁Al₂₁Zn₈ oxide", "family": "amorphous oxide semiconductors", "design": {"base": "Ga", "second": "Al", "second_percent": 21, "third": "Zn", "third_percent": 8, "fourth": null, "fourth_percent": 0}, "nominal_atomic_percent": {"Al": 8.54, "Ga": 28.86, "O": 59.35, "Zn": 3.25}, "method": "The learned potential PET-MAD-S 1.6 cooled 6 melts of about 100 atoms (starting temperature 2900 to 3300 K) at 64 to 73 K/ps, with its pressure corrected to DFT's, to 45% of their starting temperature, and then to 300 K in a few ps. r²SCAN+rVV10 then relaxed each glass's atoms and volume at 0 K. Springs kept the hot anions from pairing. So fast a quench leaves more disorder than a real glass has, and the composition may really crystallise or unmix. VASP then calculated the cells in r²SCAN+rVV10 at one k-point, without spin. A cell counts as relaxed if no force is over 0.15 eV/Å. A learned potential proposes how the ions follow a strain or a field, and directions in which it slides are pinned. That can leave one cell's modulus a fifth too high. The moduli are Voigt's averages, an upper bound. Neighbours are counted within 1.32 times the cation's usual distance to its three nearest anions, and their means are over the cations. The mean bond length averages each kind of bond's median. The formation energy is from the elements' crystals and molecules, whose runs had their own cutoff and k-meshes, with no correction. The electrons' responses are plain r²SCAN's. The spectrum is of independent electrons on a finer mesh, with the empty bands raised by HSE06's shift. Tauc's line is fitted where α is 30,000 to 200,000 per cm, and no gap is given where it ends well below the cells' lowest transitions. The index is at 633 nm, from ε∞ in a finite field, with that spectrum's dispersion.", "check_against_measurements": {"summary": "Against measurements on dense films and bulk glasses of oxides and oxynitrides, this method's mean error, and its root-mean-square error in a change, were: density 1% low and 5% (45 cases); Young's modulus 18% low and 21% (29 cases); index 1% high and 3% (34 cases); dielectric constant κ 3% low and 37% (76 cases); Tauc gap 13% low and 23% (31 cases, and 1 with no value). Over amorphous materials of all sorts, they were 1% high and 2% for 50 bond lengths, and 1% high and 13% for 53 coordination numbers. No formation energy or thermal conductivity was compared.", "properties": {"density": {"bar": "met", "least_change_taken_as_resolved": "12%"}, "Young's modulus": {"bar": "missed, with an error in a change of 21% (23% among films), against a bar of 11% and 64% for predicting no change", "least_change_taken_as_resolved": "26%"}, "refractive index": {"bar": "missed, with an error in a change of 4.1% among films, against a bar of 3.5% and 19% for predicting no change", "least_change_taken_as_resolved": "7%"}, "dielectric constant κ": {"bar": "missed, with an error in a change of 37% (45% among films), against a bar of 15% and 90% for predicting no change", "least_change_taken_as_resolved": "57%"}, "mean bond length": {"bar": "missed, with an error in a change of 2.7% among films, against a bar of 2% and 22% for predicting no change", "least_change_taken_as_resolved": "4%"}, "mean coordination number": {"bar": "missed, with an error in a change of 13% (15% among films), against a bar of 10% and 69% for predicting no change", "least_change_taken_as_resolved": "17%"}}}, "density_g_per_cm3": {"mean": 4.844, "standard_error": 0.059, "cells": 6}, "youngs_modulus_gpa": {"mean": 122.077, "standard_error": 5.055, "cells": 6}, "refractive_index": {"mean": 1.85, "standard_error": 0.009, "cells": 4}, "static_dielectric_constant": {"mean": 10.978, "standard_error": 0.608, "cells": 4}, "mean_coordination": {"mean": 4.568, "standard_error": 0.049, "cells": 6}, "mean_bond_length_angstrom": {"mean": 1.88, "standard_error": 0.005, "cells": 6}, "formation_energy_ev_per_atom": {"mean": -2.23, "standard_error": 0.008, "cells": 6}, "reuss_lower_bound_on_youngs_modulus_gpa": 108.437, "neighbours": {"Al": {"O": {"number": 4.529, "median_distance_angstrom": 1.802}}, "Ga": {"O": {"number": 4.607, "median_distance_angstrom": 1.892}}, "O": {"Al": {"number": 0.651, "median_distance_angstrom": 1.802}, "Ga": {"number": 2.245, "median_distance_angstrom": 1.892}, "Zn": {"number": 0.231, "median_distance_angstrom": 1.985}}, "Zn": {"O": {"number": 4.316, "median_distance_angstrom": 1.985}}}, "notes_on_the_results": {"remarks": ["HSE06's highest filled and lowest empty levels at Γ, which may be a defect's, lie 3.61, 3.81, 3.44, 3.58 eV apart in the cells. It puts the six levels on each side of the gap 1.28 eV further apart, on average, than r²SCAN does.", "No Tauc gap is given, since the fitted line ends below the cells' lowest transitions.", "The cells' own indices are 1.831, 1.872, 1.845, 1.853, and those cells' mean density is 4.878 g/cm³."]}, "run_times": ["melt and quench on the learned potential PET-MAD-S 1.6 (with VASP's single points, to correct its pressure), 6 runs (96 to 101 atoms): 1,520 to 3,825 s each on 16 vCPUs (AMD EPYC, Intel Xeon).", "r²SCAN+rVV10 relaxation in VASP, 6 runs (96 to 101 atoms): 496 to 861 s each on 16 vCPUs (AMD EPYC, Intel Xeon).", "r²SCAN response to a field in VASP, 4 runs (96 to 101 atoms): 886 to 2,321 s each on 16 vCPUs (AMD EPYC, Intel Xeon).", "r²SCAN+rVV10 force constants in VASP, 4 runs (96 to 101 atoms): 1,002 to 1,422 s each on 16 vCPUs (AMD EPYC).", "r²SCAN+rVV10 elastic constants in VASP, 6 runs (96 to 101 atoms): 1,277 to 2,505 s each on 16 vCPUs (AMD EPYC, Intel Xeon).", "HSE06 levels in VASP, 4 runs (96 to 101 atoms): 248 to 418 s each on 16 vCPUs (AMD EPYC, Intel Xeon).", "r²SCAN optical spectrum in VASP, 4 runs (96 to 101 atoms): 1,178 to 2,036 s each on 16 vCPUs (AMD EPYC, Intel Xeon)."]}